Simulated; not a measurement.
{"formula": "Cs3RbAu4", "space_group": "Pmmm", "property": "band gap", "method": {"name": "HSE06, without phonons or spin–orbit coupling, but for the values that name the coupling", "program": "dft", "known_error": "In our tests on 27 semiconductors to which it gave under 1 eV, HSE06 missed the measured gap by 0.2 eV on average."}, "notes": ["The change that spin–orbit coupling makes to the gap is from HSE06 made self-consistent with it.", "Coordinates of k are in the reciprocal axes of the conventional cell."], "structure": {"cell": {"a": 4.231, "b": 5.992, "c": 11.965}, "sites": [["Cs", "1a", 0, 0, 0], ["Cs", "2r", 0, 0.5, 0.2518], ["Rb", "1c", 0, 0, 0.5], ["Au", "1f", 0.5, 0.5, 0], ["Au", "1h", 0.5, 0.5, 0.5], ["Au", "2s", 0.5, 0, 0.2583]], "relaxed_in": "r²SCAN", "starting_structure": "a calculated one from the Alexandria database"}, "values": {"band_gap_eV": 0.83, "gap_type": "indirect", "valence_top_at": "zone-boundary point k = (0.5, 0, 0)", "conduction_bottom_at": "zone-boundary point k = (0, 0.5, 0)", "least_direct_gap_eV": 0.97, "least_direct_gap_at": "zone-boundary point k = (0.5, 0, 0)", "band_gap_with_spin_orbit_eV": 0.8, "least_direct_gap_with_spin_orbit_eV": 0.94}, "ground_state": {"method": "r²SCAN", "program": "dft", "energy_above_hull_meV_per_atom": 14, "band_gap_eV": 0.99, "band_gap_with_spin_orbit_eV": 0.95, "magnetic_order": "none"}, "run_times": {"this_property": ["HSE06 single point (8 atoms, 64 k-points): 23 s on 16 vCPUs (Intel Xeon).", "HSE06 single point with band energies (8 atoms, 18 k-points, bands at 2 k-points): 6 s on 16 vCPUs (AMD EPYC).", "HSE06+SOC single point with band energies (8 atoms, 18 k-points, bands at 2 k-points): 50 s on 16 vCPUs (Intel Xeon).", "Together these used 21 vCPU-minutes."]}}